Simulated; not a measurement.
{"defect": "interstitial K", "place": "0.3 Å into the Si from interface 2, Si(001) under Si₄O₅N₂", "stack": "Si₄O₅N₂ on Si(001)", "series": ["an interstitial at one place by the interface (at atom O121) in a stack of Si₄O₅N₂ on Si(001), by its element"], "model": "The clean cell has 236 atoms and is 11.5 × 11.5 Å in the plane. It repeats 18 Å of Si and 11 Å of amorphous Si₄O₅N₂, with no vacuum. In the plane the Si has r²SCAN's lattice constant (a = 5.444 Å). The film is one small, fully bonded network of about 2.4 g/cm³, which stands in for the glass. The channel's atoms with one, two and three bonds to O or N number 4, 4 and 1 at interface 1, and 4, 5 and 3 at interface 2. The cell is one of 48 networks that were annealed by switching bonds under a model of springs, with six H atoms on chosen sorts of site. The learned potential PET-MAD relaxed the lowest, and r²SCAN chose among eight for a low energy, a clean gap, a small field in the channel and a usual density. The cell was aged until 47 anneals and pushes with PET-MAD proposed nothing that r²SCAN put 0.01 eV lower. r²SCAN then relaxed its atoms and its period. A real interface has many local structures, and this is only one.", "method": "Plane-wave PAW DFT in our DFT code, with waves that fade out about a cutoff of 510 eV and end at 561, the one k-point (¼, ¼, ¼) and 0.01 eV of Gaussian smearing. The meta-GGA r²SCAN and the screened hybrid HSE06 each relaxed all the atoms, at a fixed lattice. The learned potential PET-MAD, which knows no charge, relaxed 82 starts near this site and proposed 22 forms. Rough neutral single points, and then the relaxed states' orbitals, suggested which charges could be stable with the Fermi level between about -1.6 and 2.7 eV on HSE06's scale below. No charge past ±4 was tried, nor past ±2 in a cell that differs from the clean one only by an O atom or an added H. r²SCAN relaxed the likeliest forms, and some that were built by rule, with the charge +3, +2, +1, 0 or −1. In each charge that it held, it also relaxed any new form among the lowest two that another learned potential found from those forms and 32 or more distortions. That search had two rounds, whose starts and forms are counted together, repeats included. The second had more and other distortions, and handed up to twice as many forms to r²SCAN. HSE06 relaxed the lowest of them and further starts, with the charge +1, 0 or −1. Each charge's lowest state was then solved again, in every functional, with a free spin and a search for lower electronic states. A charge counts only if it stays at the defect. Its periodic images are removed by this study's own solution of Komsa and Pasquarello's model, with a Gaussian charge and a fitted dipole between layers of calculated permittivity, lined up at the far atoms. As a check, HSE06 relaxed each state again in a cell of twice the area, without that search. A layer's band edges are calculated apart, in the same functional on a k-mesh, and lined up by the potential at its inner atoms. They are the bulk material's, and lack a thin layer's confinement, though a monolayer's are those of the lone sheet. A crystal's have r²SCAN's shift from spin–orbit coupling, which nothing else has, and a glass's lie in the tails of its bands. No energy has vibrations or temperature.", "known_errors": "Against 10 measured levels of dangling bonds at Si and SiC under SiO₂, HSE06 was 0.58 eV off on average (28% of the gap). That failed our check, as it did no better between like cases than predicting no change. On Si its +1/0 levels were on average 0.31 eV too low (28%), and its 0/−1 levels 0.13 eV too high (12%). On SiC those of a C adatom over a second-layer C, which may not be the measured centre, were 2.01 eV too high (62%). Against 46 measured levels of main-group defects in bulk crystals, placed in the middle of such stacks' channels, HSE06 gave a value for 43, and was 0.13 eV off on average (7% of the gap). That missed our marks, but beat predicting no change between like cases. Against 24 measured levels of transition metals placed likewise, HSE06 was 0.18 eV off on average (13% of the gap). That passed our check. Against 9 measured levels in insulators, which are less surely assigned, HSE06 gave a value for 7, and was 0.54 eV off on average (8% of the insulator's calculated gap), mostly too low. That missed our marks, but beat predicting no change between like cases. Against 36 measured valence offsets at insulators, HSE06 was 0.73 eV off on average (36% of their size), mostly too low. That missed our marks, but beat predicting no change between like cases. HSE06's isotropic hyperfine couplings were a median of 22% from 9 measured ones. That missed our marks, but beat predicting no change between like cases. A 4×4 k-mesh moved r²SCAN's formation energies of seven defects by up to 0.03 eV (about 1%) in a stack on Si that is 12 Å wide, and a Si vacancy's by 0.18 eV (about 5%) in one of 11 Å. The search for forms had one round unless the method says two, and it can miss a lower one, above all in a glass. After one round, a harder search put some charge over 0.1 eV lower in r²SCAN in 18 of 70 random defects, by 0.55 eV on average (19% of those formation energies) and up to 1.3. After two, a third round did so in 8 of 50 others, by 0.47 eV on average (23% of those formation energies) and up to 1.0. A state with fewer than two unpaired electrons had our DFT code's light search for lower electronic states, and its standard one lowered none of 180 such states. In 139 defects, VASP's r²SCAN levels on the same structures differed by 0.02 eV on average (0.8% of the first layer's HSE06 gap).", "notes": ["In HSE06 these atoms have left their sites in the clean stack, by up to 1.7 Å: in charge 0, Si1; in charge −1, Si1 and Si11. The energies and levels of such a charge include that rearrangement.", "In charge +1 it lies 1.2 Å into the amorphous Si₄O₅N₂ from interface 2, Si(001) under Si₄O₅N₂.", "At a level outside the gap of Si, one of the two charges would in time give its carrier to those bands. It stays at the defect here, since this thin cell's gap is wider or its own atoms hold it."], "conventions": "Edges, levels and orbitals count from each functional's own valence edge of Si, where that layer comes nearest to the defect. A formation energy has the Fermi level there, and exchanges atoms with bcc K. A solid element has its r²SCAN structure, a dense k-mesh, and no spin unless it's Cr, Mn, Fe, Co or Ni. A hybrid's energy for a metal is a doubtful zero, as the program often warned there of an unstable state, and its search lowered Co and Ni by 0.1 to 0.3 eV an atom. Atoms keep their numbers in the clean stack. The near atoms' places count from the defect's centre, with z across the layers. Each is at its periodic image nearest that, so a bond may cross the cell's edge. An IAO charge is an atom's charge in our DFT code's intrinsic atomic orbitals. A distortion includes any shift of whole layers against each other, which so small a cell can exaggerate.", "band_edges_eV": {"HSE06": {"Si": {"valence": 0.0, "conduction": 1.13}, "amorphous Si₄O₅N₂": {"valence": -2.21, "conduction": 3.79}}, "HISS": {"Si": {"valence": 0.0, "conduction": 1.41}, "amorphous Si₄O₅N₂": {"valence": -2.55, "conduction": 4.32}}, "TASK": {"Si": {"valence": 0.0, "conduction": 1.0}, "amorphous Si₄O₅N₂": {"valence": -2.14, "conduction": 4.48}}, "r²SCAN": {"Si": {"valence": 0.0, "conduction": 0.76}, "amorphous Si₄O₅N₂": {"valence": -1.81, "conduction": 3.23}}, "G₀W₀ from HSE06, in the bulk crystal, on HSE06's scale, with no like correction to the defect's levels": {"known_error": "G₀W₀'s edges aren't shown to be better than the hybrids'. It has no vertex terms or vibrations, its gap of Si is 1.41 eV, or 26% over the 1.12 measured at room temperature, and a start from r²SCAN made seven crystals' gaps 6 to 15% narrower.", "Si": {"valence": -0.55, "conduction": 0.86}}}, "lowest held charges as the Fermi level rises through the gap of Si": {"HSE06": ["+1"], "HISS": ["+1"], "TASK": ["+1"], "r²SCAN": ["+1"]}, "charge_transition_levels": [{"charges": "+1/0", "eV": {"HSE06": 3.19, "HISS": 3.61, "TASK": 3.13, "r²SCAN": 2.85}, "against Si": {"over the conduction edge": ["HSE06", "HISS", "TASK", "r²SCAN"]}, "in_HSE06": {"both_charges_can_be_the_lowest": false, "mass_weighted_distortion_angstrom_root_u": 20.9, "note": "The two charges differ in their bonds, so the distortion and any relaxation energy include that rebonding, which may have a barrier.", "from the edges of Si, eV": {"over_valence": 3.19, "under_conduction": -2.07}, "from the edges of amorphous Si₄O₅N₂, eV": {"over_valence": 5.41, "under_conduction": 0.6}, "at the fixed atoms of charge 0": {"relaxation_energy_eV": 2.89}, "eV in a cell of twice the area": 3.29}}, {"charges": "+1/−1", "eV": {"HSE06": 2.14, "HISS": 2.53, "TASK": 2.0, "r²SCAN": 1.85}, "against Si": {"over the conduction edge": ["HSE06", "HISS", "TASK", "r²SCAN"]}, "in_HSE06": {"both_charges_can_be_the_lowest": true, "mass_weighted_distortion_angstrom_root_u": 23.1, "note": "The two charges differ in their bonds, so the distortion and any relaxation energy include that rebonding, which may have a barrier.", "from the edges of Si, eV": {"over_valence": 2.14, "under_conduction": -1.02}, "from the edges of amorphous Si₄O₅N₂, eV": {"over_valence": 4.35, "under_conduction": 1.65}, "eV in a cell of twice the area": 2.14}}, {"charges": "0/−1", "eV": {"HSE06": 1.09, "HISS": 1.45, "TASK": 0.87, "r²SCAN": 0.84}, "against Si": {"in the gap": ["HSE06", "TASK"], "over the conduction edge": ["HISS", "r²SCAN"]}, "in_HSE06": {"both_charges_can_be_the_lowest": false, "mass_weighted_distortion_angstrom_root_u": 3.1, "note": "The two charges differ in their bonds, so the distortion and any relaxation energy include that rebonding, which may have a barrier.", "from the edges of Si, eV": {"over_valence": 1.09, "under_conduction": 0.04}, "from the edges of amorphous Si₄O₅N₂, eV": {"over_valence": 3.3, "under_conduction": 2.7}, "at the fixed atoms of charge −1": {"relaxation_energy_eV": 0.15}, "eV in a cell of twice the area": 1.0}}], "U = E(q+1) + E(q−1) − 2E(q), in eV, by q": {"0": {"HSE06": -2.11, "HISS": -2.16, "TASK": -2.26, "r²SCAN": -2.01}}, "charge_states": [{"charge": "+1", "formation_energy_eV": {"HSE06": 0.05, "HISS": -0.18, "r²SCAN": 0.06}, "in_HSE06": {"net_spin_moment_mu_B": 0, "atoms": [{"atom": "K237", "bonds_angstrom": {"O228": 2.475, "O121": 2.478, "O208": 2.508, "O232": 2.557, "H122": 2.584, "O217": 2.679, "N142": 2.987, "O221": 3.022, "N130": 3.044}, "iao_charge": 0.9}], "new_bonds_angstrom": {"O121–K237": 2.48, "H122–K237": 2.58, "N130–K237": 3.04, "N142–K237": 2.99, "O208–K237": 2.51, "O217–K237": 2.68, "O221–K237": 3.02, "O228–K237": 2.47, "O232–K237": 2.56}, "largest_move_of_a_host_atom_angstrom": {"within 5 Å": 0.41, "beyond": 0.24}, "included_correction_for_periodic_images_eV": 0.13, "near_atoms_angstrom": {"Si1": [-0.07, -1.53, 0.37], "Si11": [-0.43, 0.43, 1.79], "N142": [1.44, -1.52, -0.5], "O225": [-1.04, -1.81, -0.9], "K237": [1.57, 1.31, -1.46], "Si2": [0.1, 2.56, 0.94], "H122": [-0.33, 2.76, -0.47], "N133": [-1.74, 0.53, -2.23], "Si168": [-2.15, -1.1, -1.82], "O228": [0.65, -0.39, -3.01], "Si181": [1.64, -1.47, -2.25], "O121": [3.04, 1.08, 0.52], "Si6": [2.9, -1.78, 0.51], "Si159": [-0.5, 0.72, -3.42], "Si3": [2.47, 2.59, 0.72], "O201": [-3.44, -1.08, -0.89], "Si14": [3.26, 0.1, 1.85], "O208": [0.0, 2.25, -3.18], "N130": [3.33, -0.98, -2.43], "O232": [2.84, 3.38, -0.66], "O217": [2.88, 1.38, -3.8], "O221": [4.57, 1.33, -1.79]}}, "change of HSE06's formation energy in a cell of twice the area, eV": -0.02, "higher_forms_without_the_electronic_search": {"HSE06": [{"eV_higher": 0.07, "net_spin_moment_mu_B": 0, "new_bonds_angstrom": {"Si2–O121": 1.66, "Si3–Si14": 2.34, "O121–K237": 2.64, "H122–K237": 2.5, "N142–K237": 2.85, "O195–K237": 3.11, "O208–K237": 2.52, "O217–K237": 2.93, "O228–K237": 2.54, "O232–K237": 2.57}, "broken_bonds_angstrom": {"Si2–Si3": 3.22, "Si14–O121": 3.11}}], "r²SCAN": [{"eV_higher": 0.04, "net_spin_moment_mu_B": 0, "new_bonds_angstrom": {"Si2–O121": 1.66, "Si3–Si14": 2.34, "O121–K237": 2.63, "H122–K237": 2.53, "N142–K237": 2.87, "O195–K237": 3.06, "O208–K237": 2.52, "O217–K237": 2.88, "O228–K237": 2.54, "O232–K237": 2.57}, "broken_bonds_angstrom": {"Si2–Si3": 3.23, "Si14–O121": 3.12}}, {"eV_higher": 0.46, "net_spin_moment_mu_B": 0, "new_bonds_angstrom": {"Si2–O233": 1.78, "Si3–Si162": 2.39, "Si11–K237": 3.44, "O121–K237": 2.45, "H122–K237": 2.3, "N142–K237": 2.9, "O208–K237": 2.65, "O228–K237": 2.6, "O232–K237": 2.49}, "broken_bonds_angstrom": {"Si2–Si3": 4.96}}, {"eV_higher": 2.62, "net_spin_moment_mu_B": 0, "new_bonds_angstrom": {"Si1–Si4": 2.37, "Si11–K237": 2.91, "O121–K237": 2.66, "H122–K237": 2.71, "N133–K237": 2.72, "N142–K237": 2.64, "O225–K237": 2.62, "O228–K237": 2.7}, "broken_bonds_angstrom": {"Si1–Si11": 4.95}}]}}, {"charge": "0", "formation_energy_eV": {"HSE06": 3.24, "HISS": 3.43, "r²SCAN": 2.91}, "in_HSE06": {"net_spin_moment_mu_B": 1, "atoms": [{"atom": "K237", "bonds_angstrom": {"O225": 2.569, "N142": 2.651, "H122": 2.677, "O121": 2.757, "N133": 2.804, "O228": 2.872, "Si11": 2.919}, "iao_charge": 0.84}, {"atom": "Si11", "bonds_angstrom": {"Si23": 2.287, "Si20": 2.295, "Si2": 2.331, "K237": 2.919}, "bond_angles_degrees": [68.1, 90.4, 104.6, 109.4, 124.6, 130.8], "iao_charge": -0.14, "iao_charge_in_the_clean_stack": -0.09}, {"atom": "Si1", "bonds_angstrom": {"O225": 1.646, "N142": 1.782, "Si4": 2.454, "Si13": 2.529}, "bond_angles_degrees": [56.2, 96.8, 104.3, 112.3, 130.0, 132.7], "iao_charge": 0.75, "iao_charge_in_the_clean_stack": 0.99}], "new_bonds_angstrom": {"Si1–Si4": 2.45, "Si11–K237": 2.92, "O121–K237": 2.76, "H122–K237": 2.68, "N133–K237": 2.8, "N142–K237": 2.65, "O225–K237": 2.57, "O228–K237": 2.87}, "broken_bonds_angstrom": {"Si1–Si11": 5.29}, "largest_move_of_a_host_atom_angstrom": {"within 5 Å": 1.7, "beyond": 0.41}, "hirshfeld_spins": {"Si11": 0.42}, "hyperfine_couplings_MHz": [{"atom": "Si11", "isotope": "Si-29", "isotropic": -169.5, "principal_values": [-294.8, -106.8, -106.8]}, {"atom": "Si29", "isotope": "Si-29", "isotropic": -41.9, "principal_values": [-45.8, -41.6, -38.2]}, {"atom": "Si30", "isotope": "Si-29", "isotropic": -38.0, "principal_values": [-41.7, -37.2, -35.1]}, {"atom": "K237", "isotope": "K-39", "isotropic": 13.6, "principal_values": [11.8, 11.9, 17.0]}], "localised_orbitals": [{"eV": 0.34, "spin": "up", "filling": 1.0, "share_on_the_near_atoms": 0.41, "largest_shares": {"Si11": 0.27, "Si13": 0.05, "Si4": 0.05, "Si10": 0.04}}], "included_correction_for_periodic_images_eV": -0.01, "near_atoms_angstrom": {"K237": [0.0, 0.0, 0.0], "O225": [-0.93, -1.96, -1.37], "N142": [1.55, -2.03, -0.71], "H122": [-0.56, 2.6, -0.34], "O121": [2.59, 0.89, 0.35], "N133": [-1.69, 0.56, -2.17], "O228": [0.83, -0.15, -2.75], "Si11": [-0.56, 1.2, 2.6], "Si2": [0.02, 2.8, 1.01], "Si1": [0.06, -3.0, -0.55], "Si168": [-2.16, -1.1, -1.93], "Si181": [1.78, -1.41, -2.32], "Si159": [-0.33, 0.9, -3.21], "Si3": [2.27, 2.48, 0.48], "O201": [-3.22, -1.11, -0.73], "Si14": [3.05, 0.04, 1.72], "Si6": [2.9, -1.95, 0.45], "Si13": [-0.42, -3.02, 1.93], "Si23": [1.44, 0.44, 3.4], "Si20": [-2.62, 0.5, 3.34], "Si4": [-0.37, -5.04, 0.74]}}, "change of HSE06's formation energy in a cell of twice the area, eV": 0.08}, {"charge": "−1", "formation_energy_eV": {"HSE06": 4.33, "HISS": 4.87, "r²SCAN": 3.75}, "in_HSE06": {"net_spin_moment_mu_B": 0, "atoms": [{"atom": "K237", "bonds_angstrom": {"O225": 2.587, "H122": 2.708, "N142": 2.742, "O121": 2.925, "N133": 2.927, "Si11": 3.005, "Si13": 3.392}, "iao_charge": 0.83}, {"atom": "Si1", "bonds_angstrom": {"O225": 1.652, "N142": 1.786, "Si4": 2.493, "Si13": 2.556}, "bond_angles_degrees": [54.9, 95.8, 102.9, 111.6, 130.0, 132.9], "iao_charge": 0.72, "iao_charge_in_the_clean_stack": 0.99}, {"atom": "Si11", "bonds_angstrom": {"Si23": 2.303, "Si20": 2.319, "Si2": 2.329, "K237": 3.005}, "bond_angles_degrees": [66.4, 82.3, 92.5, 104.4, 120.1, 127.8], "iao_charge": -0.3, "iao_charge_in_the_clean_stack": -0.09}], "new_bonds_angstrom": {"Si1–Si4": 2.49, "Si11–K237": 3.01, "Si13–K237": 3.39, "O121–K237": 2.93, "H122–K237": 2.71, "N133–K237": 2.93, "N142–K237": 2.74, "O225–K237": 2.59}, "broken_bonds_angstrom": {"Si1–Si11": 5.65}, "largest_move_of_a_host_atom_angstrom": {"within 5 Å": 1.73, "beyond": 0.37}, "localised_orbitals": [{"eV": 0.96, "spin": "both", "filling": 1.0, "share_on_the_near_atoms": 0.43, "largest_shares": {"Si11": 0.27, "Si23": 0.04, "Si29": 0.04, "Si20": 0.04}}], "included_correction_for_periodic_images_eV": -0.07, "near_atoms_angstrom": {"K237": [-0.18, -0.1, 0.27], "O225": [-0.92, -1.95, -1.38], "H122": [-0.53, 2.51, -0.38], "N142": [1.54, -2.0, -0.69], "O121": [2.57, 0.88, 0.34], "N133": [-1.68, 0.58, -2.15], "O228": [0.83, -0.12, -2.75], "Si2": [0.03, 2.79, 0.97], "Si1": [0.07, -3.01, -0.58], "Si168": [-2.15, -1.08, -1.92], "Si181": [1.77, -1.38, -2.29], "Si11": [-0.53, 1.47, 2.81], "Si159": [-0.33, 0.91, -3.19], "Si3": [2.27, 2.47, 0.45], "O201": [-3.21, -1.1, -0.72], "Si14": [3.05, 0.03, 1.72], "Si6": [2.9, -1.95, 0.45], "Si13": [-0.42, -3.04, 1.93], "Si23": [1.43, 0.41, 3.37], "Si20": [-2.57, 0.47, 3.27], "Si4": [-0.38, -5.06, 0.76]}}, "change of HSE06's formation energy in a cell of twice the area, eV": -0.01, "higher_forms_without_the_electronic_search": {"HSE06": [{"eV_higher": 0.06, "net_spin_moment_mu_B": 0, "new_bonds_angstrom": {"Si11–K237": 2.85, "O121–K237": 2.58, "H122–K237": 2.51, "N133–K237": 2.73, "N142–K237": 2.65, "O225–K237": 2.61, "O228–K237": 2.53}, "broken_bonds_angstrom": {"Si1–Si11": 4.3}}], "r²SCAN": [{"eV_higher": 0.09, "net_spin_moment_mu_B": 0, "new_bonds_angstrom": {"Si1–Si4": 2.61, "Si11–K237": 2.85, "O121–K237": 2.57, "H122–K237": 2.53, "N133–K237": 2.73, "N142–K237": 2.65, "O225–K237": 2.65, "O228–K237": 2.53}, "broken_bonds_angstrom": {"Si1–Si11": 4.29}}]}}], "charges_tried_and_not_held": {"r²SCAN": {"+3": "a hole lay in the stack's own filled states, wholly or in part", "+2": "a hole lay in the stack's own filled states, wholly or in part"}}, "agreement_of_the_functionals": {"formation_energies_of_one_sign": "2 of 3"}, "run_times": ["r²SCAN relaxation in our DFT code, 25 runs (236 to 237 atoms): 60 to 518 s each on 16 vCPUs (AMD EPYC, AMD EPYC 9755, Intel Xeon).", "search of the defect's forms with the learned potential PET-MAD, 2 runs (237 atoms): 309 to 595 s each on 16 vCPUs (AMD EPYC, Intel Xeon).", "r²SCAN single point with a search for lower states in our DFT code, 4 runs (236 to 237 atoms): 93 to 230 s each on 16 vCPUs (AMD EPYC, Intel Xeon).", "r²SCAN rough single points on the proposed forms in our DFT code, 6 runs (237 atoms): 55 to 141 s each on 16 vCPUs (AMD EPYC, Intel Xeon, Intel Xeon 6975P-C).", "relaxations with a learned potential, and not DFT, 6 runs (237 atoms): 7 to 18 s each on one shared H100.", "HSE06 relaxation in our DFT code, 6 runs (236 to 237 atoms): 245 to 1,222 s each on 16 vCPUs (AMD EPYC, Intel Xeon, Intel Xeon 6975P-C).", "HSE06 single point with a search for lower states in our DFT code (236 atoms): 29 s on one H200.", "HSE06 single point with a search for lower states in our DFT code, 5 runs (237 atoms): 30 to 34 s each on one H100.", "HISS single point with a search for lower states in our DFT code, 3 runs (237 atoms): 46 to 68 s each on one H100.", "HISS single point with a search for lower states in our DFT code (236 atoms): 48 s on one H200.", "TASK single point with a search for lower states in our DFT code, 3 runs (237 atoms): 11 to 13 s each on one H100.", "TASK single point with a search for lower states in our DFT code (236 atoms): 90 s on 16 vCPUs (AMD EPYC).", "r²SCAN relaxation in our DFT code (236 atoms): 13 s on one H100.", "HSE06 relaxation in our DFT code (472 atoms): 36 s on one H200.", "HSE06 relaxation in our DFT code, 3 runs (473 atoms): 33 to 83 s each on one H100."]}